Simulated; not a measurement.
{"material": "Pt₃Te₄ on AlGaN₂(0001)", "family": "contacts to nitride semiconductors", "design": {"semiconductor": "AlGaN2", "face": "(0001)", "contact": "Pt3Te4"}, "name": "Pt₃Te₄ on AlGaN₂(0001)", "semiconductor": "AlGaN2", "semiconductor_face": "(0001)", "contact": "Pt3Te4", "contact_structure": "relaxed from COD 8104024", "contact_space_group": "R-3m", "spin": "none, so any magnetic order is left out", "terminating_element": null, "segregated_element": null, "method": "Periodic cells of alternating semiconductor and contact, each with two interfaces and its own orientation of the contact, which takes the strain. The learned potential PET-MAD chose each cell's endings and arrangement. Our DFT code then relaxed all but the semiconductor's middle in r²SCAN (PAW, 480 eV). A barrier joins r²SCAN's Fermi level to the bulk's HSE06 band edges through the electrostatic potential in that middle, with spin–orbit coupling in the valence edge. It is the named face's, and the interface energy is the mean of that face's and the opposite one's. The interface energy is against the bulk semiconductor and the strained contact, whose strain energy is the learned potential's, at the chemical potentials given, which are in the middle of any range that is left free, and against the pure element for any added atoms. That with no reservoir has each cell at the potentials that favour it least, of those that the two crystals allow with the difference between the two mixed elements held as given. A relaxation has settled once its forces are under 0.12 eV/Å and the next step promises under 0.03 eV, or once they are under 0.35 eV/Å and two steps have gained under 0.03 eV.", "check_against_measurements": {"summary": "This method failed its comparison with measurements on such contacts. Against published electron barriers of 13 contacts on GaN and AlN, it was 1.16 eV off (root mean square), though studies of n-type and p-type layers differ by more than that among themselves. Within one study, the difference between two contacts was 1.00 eV off, which is worse than the 0.42 eV of predicting none. AlGaN₂, BN, most compounds and interface energies are unchecked. That comparison came before the search was made to favour stoichiometric faces, and a rerun of most of its cases was still worse than predicting none. The calculated gaps of GaN and AlN are 3.15 and 5.61 eV, against a measured 3.43 (Liu et al., MRS Proceedings) and 6.02 (Physical Review B 82, 075208, 2010). So these values are this method's, and aren't known to be a real contact's.", "properties": {}}, "notes": ["across this face the ordered alloy is a stack of pure planes, and each face is tried with only three of its four endings, so which parent compound's layer the contact meets, and a surplus of up to a plane, needn't be a preference", "on this polar face the barrier is rough, as the potential's slope in the semiconductor's middle is followed in a straight line to the face", "every interface is clean and at 0 K; the search lets the outer 3 to 4 Å of each crystal mix, which for a reactive metal can take up most or all of the contact, as that may be only 11 Å thick", "the search is short and can miss the lowest arrangement, and the barriers have no image lowering or band bending", "the k-mesh is shifted to leave out the zone's centre, so states at a band's very edge aren't sampled; a negative barrier means that the Fermi level lies in the band, and its size is rough", "VASP supplied the band edges' small steps from the k-mesh to the true extrema, and the spin–orbit shift", "the two mixed elements' chemical potentials differ as the energies of formation of AlN and GaN do, or as nearly as the contact allows", "in choosing the cells, any more or less N than a stoichiometric face has was priced at whichever end of the semiconductor's range of chemical potentials favours it least", "AlGaN₂ is an ordered crystal, which stands for the alloy with equal parts", "the search could add or remove outer atoms, so the element that meets the contact needn't be the one that usually ends this face"], "electron_barrier_eV": 1.35, "hole_barrier_eV": 2.84, "hse06_band_gap_eV": 4.18, "interface_energy_J_per_m2": 1.2, "interface_energy_with_no_reservoir_J_per_m2": 1.54, "values_are": "means over the cells", "cells_without_a_result": 0, "barrier_standard_error_eV": 0.19, "barrier_standard_error_is": "from the 0.27 eV by which such a contact's cells usually scatter", "chemical_potentials_against_the_elements_eV": {"Al": -2.6, "Ga": -0.65, "N": -0.65, "Pt": -0.49, "Te": -0.36}, "cells": [{"contact_face": "(0001)", "contact_strains_percent": [3.8, 3.8], "area_angstrom2": 60.0, "formula": "Al28Ga32N56Pt13Te16", "electron_barrier_eV": 1.35, "hole_barrier_eV": 2.83, "interface_energy_J_per_m2": 1.09, "rough_electron_barrier_at_the_opposite_face_eV": 2.61, "k_mesh": [4, 4, 1], "largest_force_eV_per_angstrom": 0.072, "relaxation_settled": true, "thickest_mixed_layer_angstrom": 0.0, "contact_atoms": 29, "contact_atoms_over_3.6_angstrom_from_the_semiconductors": 14, "structure_from_the_learned_potential": {"lattice_angstrom": [[-1.573, 8.172, 0.0], [-6.291, -5.448, 0.0], [1.205, 0.382, 34.843]], "species": ["Te", "Te", "Te", "Te", "Pt", "Pt", "Pt", "Pt", "Pt", "Pt", "Pt", "Ga", "Pt", "Ga", "Ga", "Ga", "N", "N", "N", "N", "N", "N", "N", "Al", "Al", "Al", "Al", "Al", "Al", "Al", "N", "N", "N", "N", "N", "N", "N", "Ga", "Ga", "Ga", "Ga", "Ga", "Ga", "Ga", "N", "N", "N", "N", "N", "N", "N", "Al", "Al", "Al", "Al", "Al", "Al", "Al", "N", "N", "N", "N", "N", "N", "N", "Ga", "Ga", "Ga", "Ga", "Ga", "Ga", "Ga", "N", "N", "N", "N", "N", "N", "N", "Al", "Al", "Al", "Al", "Al", "Al", "Al", "N", "N", "N", "N", "N", "N", "N", "Ga", "Ga", "Ga", "Ga", "Ga", "Ga", "Ga", "N", "N", "N", "N", "N", "N", "N", "Al", "Al", "Al", "Al", "Al", "Al", "Al", "N", "N", "N", "N", "N", "N", "N", "Ga", "Ga", "Ga", "Ga", "Ga", "Ga", "Ga", "Te", "Pt", "Te", "Te", "Te", "Te", "Te", "Te", "Te", "Pt", "Pt", "Pt", "Pt", "Te", "Te", "Te", "Te"], "cartesian_positions_angstrom": [[-4.339, -1.189, -13.365], [-4.437, 2.488, -13.006], [-2.021, 5.194, -12.642], [-0.945, 0.269, -12.408], [-1.955, 2.635, -12.177], [-5.632, 0.574, -11.712], [-2.889, -2.377, -11.515], [-6.277, 3.511, -11.385], [-5.741, -2.168, -11.291], [-1.756, 4.814, -10.085], [-1.446, -0.595, -9.955], [-4.205, -0.629, -9.881], [-3.022, 1.819, -9.884], [-4.289, 4.042, -9.774], [-6.769, 1.624, -9.76], [-0.395, 1.708, -9.706], [-4.668, -0.896, -7.961], [-4.71, 4.496, -7.908], [-6.324, 1.804, -7.88], [-1.566, 4.549, -7.906], [-6.305, -3.622, -7.823], [-1.572, -0.898, -7.828], [-3.165, 1.812, -7.782], [-4.696, -2.722, -7.384], [-3.132, 5.446, -7.359], [-6.282, -0.034, -7.359], [-1.596, 2.761, -7.305], [-4.746, 2.698, -7.299], [-3.127, 0.002, -7.285], [-0.021, 0.001, -7.267], [-4.71, -2.718, -5.466], [-6.283, -0.01, -5.451], [-3.15, -0.002, -5.401], [-4.733, 2.719, -5.412], [0.003, 0.001, -5.391], [-1.577, 2.736, -5.41], [-3.149, 5.448, -5.442], [-6.284, -3.619, -4.766], [-1.575, 4.55, -4.764], [-4.72, -0.915, -4.761], [-6.292, 1.802, -4.753], [-1.576, -0.915, -4.754], [-3.147, 1.82, -4.755], [-4.719, 4.544, -4.77], [-6.291, -3.632, -2.798], [-1.573, 4.54, -2.798], [-4.718, -0.908, -2.798], [-6.291, 1.816, -2.798], [-1.573, -0.908, -2.798], [-3.145, 1.816, -2.798], [-4.718, 4.54, -2.798], [-4.718, -2.724, -2.226], [-6.291, 0.0, -2.226], [-3.145, 0.0, -2.226], [-4.718, 2.724, -2.226], [0.0, 0.0, -2.226], [-1.573, 2.724, -2.226], [-3.145, 5.448, -2.226], [-4.718, -2.724, -0.334], [-6.291, 0.0, -0.334], [-3.145, 0.0, -0.334], [-4.718, 2.724, -0.334], [0.0, 0.0, -0.334], [-1.573, 2.724, -0.334], [-3.145, 5.448, -0.334], [-6.291, -3.632, 0.334], [-1.573, 4.54, 0.334], [-4.718, -0.908, 0.334], [-6.291, 1.816, 0.334], [-1.573, -0.908, 0.334], [-3.145, 1.816, 0.334], [-4.718, 4.54, 0.334], [-6.291, -3.632, 2.3], [-1.573, 4.54, 2.3], [-4.718, -0.908, 2.3], [-6.291, 1.816, 2.3], [-1.573, -0.908, 2.3], [-3.145, 1.816, 2.3], [-4.718, 4.54, 2.3], [-4.718, -2.724, 2.872], [-6.291, 0.0, 2.872], [-3.145, 0.0, 2.872], [-4.718, 2.724, 2.872], [0.0, 0.0, 2.872], [-1.573, 2.724, 2.872], [-3.145, 5.448, 2.872], [-4.711, -2.721, 4.771], [-6.291, -0.003, 4.783], [-3.148, 0.004, 4.771], [-4.716, 2.724, 4.771], [-0.002, -0.002, 4.771], [-1.582, 2.728, 4.78], [-3.149, 5.447, 4.782], [-6.288, -3.626, 5.397], [-1.575, 4.543, 5.423], [-4.71, -0.908, 5.424], [-6.286, 1.821, 5.413], [-1.579, -0.904, 5.416], [-3.154, 1.812, 5.432], [-4.721, 4.532, 5.427], [-6.286, -3.621, 7.356], [-6.28, 1.825, 7.39], [-1.58, -0.903, 7.394], [-4.703, -0.906, 7.41], [-4.722, 4.525, 7.416], [-3.156, 1.804, 7.422], [-1.574, 4.544, 7.445], [-6.288, -5.431, 7.9], [-6.263, 0.022, 7.916], [-1.568, 2.691, 7.915], [-3.173, 5.466, 7.93], [-4.725, -2.728, 7.946], [-3.137, -0.005, 7.994], [-4.72, 2.715, 7.996], [-6.295, -5.393, 9.761], [-1.564, 2.696, 9.828], [-4.72, -2.723, 9.843], [-6.273, 0.027, 9.849], [-3.168, 5.458, 9.877], [-3.128, -0.02, 9.944], [-4.733, 2.696, 9.953], [-1.57, 4.525, 10.145], [-4.723, -0.926, 10.526], [-4.743, 4.541, 10.537], [-6.376, 1.838, 10.536], [-1.498, -0.885, 10.548], [-6.279, -3.628, 10.566], [-3.124, 1.812, 10.607], [-1.592, 7.223, 12.844], [-6.136, -3.72, 13.052], [-5.22, -1.208, 13.128], [-4.98, 4.68, 13.174], [-2.567, 2.007, 13.152], [-3.806, 3.058, 16.323], [-6.871, 0.336, 16.292], [-2.953, -1.031, 16.299], [-6.116, -3.751, 16.238], [-4.534, 0.781, 17.629], [-1.408, 3.522, 17.565], [-5.333, 4.88, 17.622], [-2.167, 7.588, 17.594], [-2.964, 5.329, 18.908], [-6.102, 2.604, 18.936], [-2.155, 1.251, 18.902], [-5.359, -1.488, 18.944]]}, "structure_relaxed_in_r2scan": {"lattice_angstrom": [[-1.573, 8.172, 0.0], [-6.291, -5.448, 0.0], [1.611, 0.414, 35.014]], "species": ["Te", "Te", "Te", "Te", "Pt", "Pt", "Pt", "Pt", "Pt", "Pt", "Pt", "Ga", "Pt", "Ga", "Ga", "Ga", "N", "N", "N", "N", "N", "N", "N", "Al", "Al", "Al", "Al", "Al", "Al", "Al", "N", "N", "N", "N", "N", "N", "N", "Ga", "Ga", "Ga", "Ga", "Ga", "Ga", "Ga", "N", "N", "N", "N", "N", "N", "N", "Al", "Al", "Al", "Al", "Al", "Al", "Al", "N", "N", "N", "N", "N", "N", "N", "Ga", "Ga", "Ga", "Ga", "Ga", "Ga", "Ga", "N", "N", "N", "N", "N", "N", "N", "Al", "Al", "Al", "Al", "Al", "Al", "Al", "N", "N", "N", "N", "N", "N", "N", "Ga", "Ga", "Ga", "Ga", "Ga", "Ga", "Ga", "N", "N", "N", "N", "N", "N", "N", "Al", "Al", "Al", "Al", "Al", "Al", "Al", "N", "N", "N", "N", "N", "N", "N", "Ga", "Ga", "Ga", "Ga", "Ga", "Ga", "Ga", "Te", "Pt", "Te", "Te", "Te", "Te", "Te", "Te", "Te", "Pt", "Pt", "Pt", "Pt", "Te", "Te", "Te", "Te"], "cartesian_positions_angstrom": [[-4.549, -1.154, -13.449], [-4.543, 2.486, -13.101], [-2.314, 5.128, -12.52], [-0.994, 0.204, -12.412], [-2.055, 2.551, -12.351], [-5.595, 0.618, -11.69], [-3.136, -2.343, -11.488], [-6.348, 3.501, -11.358], [-5.885, -2.135, -11.278], [-1.733, 4.796, -10.043], [-1.468, -0.583, -9.956], [-4.283, -0.662, -9.869], [-2.98, 1.894, -9.915], [-4.303, 4.109, -9.781], [-6.797, 1.6, -9.754], [-0.392, 1.696, -9.691], [-4.674, -0.889, -7.952], [-4.703, 4.498, -7.901], [-6.331, 1.804, -7.88], [-1.566, 4.552, -7.868], [-6.308, -3.626, -7.809], [-1.576, -0.901, -7.817], [-3.163, 1.816, -7.811], [-4.698, -2.722, -7.384], [-3.133, 5.451, -7.34], [-6.285, -0.027, -7.346], [-1.599, 2.759, -7.304], [-4.744, 2.697, -7.311], [-3.125, 0.008, -7.298], [-0.025, -0.003, -7.262], [-4.709, -2.718, -5.461], [-6.279, -0.008, -5.436], [-3.147, 0.003, -5.403], [-4.73, 2.717, -5.416], [0.003, -0.0, -5.383], [-1.578, 2.732, -5.405], [-3.148, 5.447, -5.425], [-6.284, -3.619, -4.772], [-1.573, 4.548, -4.768], [-4.715, -0.914, -4.766], [-6.29, 1.803, -4.757], [-1.577, -0.913, -4.759], [-3.148, 1.82, -4.76], [-4.72, 4.541, -4.775], [-6.291, -3.632, -2.798], [-1.573, 4.54, -2.798], [-4.718, -0.908, -2.798], [-6.291, 1.816, -2.798], [-1.573, -0.908, -2.798], [-3.145, 1.816, -2.798], [-4.718, 4.54, -2.798], [-4.718, -2.724, -2.226], [-6.291, 0.0, -2.226], [-3.145, 0.0, -2.226], [-4.718, 2.724, -2.226], [0.0, 0.0, -2.226], [-1.573, 2.724, -2.226], [-3.145, 5.448, -2.226], [-4.718, -2.724, -0.334], [-6.291, 0.0, -0.334], [-3.145, 0.0, -0.334], [-4.718, 2.724, -0.334], [0.0, 0.0, -0.334], [-1.573, 2.724, -0.334], [-3.145, 5.448, -0.334], [-6.291, -3.632, 0.334], [-1.573, 4.54, 0.334], [-4.718, -0.908, 0.334], [-6.291, 1.816, 0.334], [-1.573, -0.908, 0.334], [-3.145, 1.816, 0.334], [-4.718, 4.54, 0.334], [-6.291, -3.632, 2.3], [-1.573, 4.54, 2.3], [-4.718, -0.908, 2.3], [-6.291, 1.816, 2.3], [-1.573, -0.908, 2.3], [-3.145, 1.816, 2.3], [-4.718, 4.54, 2.3], [-4.718, -2.724, 2.872], [-6.291, 0.0, 2.872], [-3.145, 0.0, 2.872], [-4.718, 2.724, 2.872], [0.0, 0.0, 2.872], [-1.573, 2.724, 2.872], [-3.145, 5.448, 2.872], [-4.706, -2.716, 4.769], [-6.287, -0.003, 4.77], [-3.149, 0.002, 4.771], [-4.719, 2.724, 4.771], [-0.002, -0.008, 4.771], [-1.582, 2.725, 4.771], [-3.15, 5.448, 4.77], [-6.284, -3.627, 5.392], [-1.574, 4.547, 5.42], [-4.717, -0.902, 5.44], [-6.286, 1.811, 5.426], [-1.584, -0.91, 5.426], [-3.154, 1.812, 5.434], [-4.716, 4.535, 5.436], [-6.275, -3.62, 7.334], [-6.286, 1.808, 7.392], [-1.588, -0.911, 7.397], [-4.718, -0.894, 7.42], [-4.714, 4.53, 7.413], [-3.157, 1.809, 7.41], [-1.578, 4.549, 7.384], [-6.292, -5.43, 7.896], [-6.307, -0.001, 7.982], [-1.557, 2.718, 7.897], [-3.145, 5.446, 7.978], [-4.719, -2.72, 7.951], [-3.142, 0.0, 8.007], [-4.73, 2.716, 7.997], [-6.293, -5.397, 9.744], [-1.535, 2.694, 9.751], [-4.71, -2.698, 9.838], [-6.341, -0.008, 9.908], [-3.144, 5.443, 9.898], [-3.13, -0.0, 9.962], [-4.749, 2.702, 9.939], [-1.612, 4.448, 10.53], [-4.743, -0.905, 10.56], [-4.743, 4.561, 10.553], [-6.39, 1.824, 10.544], [-1.497, -0.894, 10.549], [-6.269, -3.625, 10.515], [-3.104, 1.849, 10.528], [-1.632, 7.422, 12.841], [-6.053, -3.537, 13.019], [-5.154, -1.028, 13.16], [-4.931, 4.72, 13.179], [-2.299, 2.9, 12.849], [-3.835, 3.011, 16.372], [-6.906, 0.324, 16.361], [-2.969, -1.03, 16.379], [-6.15, -3.75, 16.305], [-4.574, 0.753, 17.705], [-1.444, 3.507, 17.612], [-5.362, 4.851, 17.668], [-2.189, 7.57, 17.661], [-2.998, 5.311, 18.945], [-6.13, 2.58, 18.986], [-2.202, 1.22, 18.974], [-5.408, -1.538, 19.008]]}}, {"contact_face": "(0001)", "contact_strains_percent": [3.8, 3.8], "area_angstrom2": 60.0, "formula": "Al28Ga31N56Pt18Te24", "electron_barrier_eV": 1.34, "hole_barrier_eV": 2.84, "interface_energy_J_per_m2": 1.32, "rough_electron_barrier_at_the_opposite_face_eV": 2.98, "k_mesh": [4, 4, 1], "largest_force_eV_per_angstrom": 0.11, "relaxation_settled": true, "thickest_mixed_layer_angstrom": 0.1, "contact_atoms": 42, "contact_atoms_over_3.6_angstrom_from_the_semiconductors": 28, "structure_from_the_learned_potential": {"lattice_angstrom": [[-1.573, 8.172, 0.0], [-6.291, -5.448, 0.0], [-2.154, -0.573, 39.739]], "species": ["Te", "Te", "Te", "Te", "Pt", "Pt", "Pt", "Pt", "Ga", "Ga", "Ga", "N", "N", "N", "N", "N", "N", "N", "Al", "Al", "Al", "Al", "Al", "Al", "Al", "N", "N", "N", "N", "N", "N", "N", "Ga", "Ga", "Ga", "Ga", "Ga", "Ga", "Ga", "N", "N", "N", "N", "N", "N", "N", "Al", "Al", "Al", "Al", "Al", "Al", "Al", "N", "N", "N", "N", "N", "N", "N", "Ga", "Ga", "Ga", "Ga", "Ga", "Ga", "Ga", "N", "N", "N", "N", "N", "N", "N", "Al", "Al", "Al", "Al", "Al", "Al", "Al", "N", "N", "N", "N", "N", "N", "N", "Ga", "Ga", "Ga", "Ga", "Ga", "Ga", "Ga", "N", "N", "N", "N", "N", "N", "N", "Al", "Al", "Al", "Al", "Al", "Al", "Al", "N", "N", "N", "N", "N", "N", "N", "Ga", "Ga", "Ga", "Ga", "Ga", "Ga", "Ga", "Te", "Pt", "Te", "Pt", "Te", "Te", "Te", "Te", "Te", "Te", "Pt", "Pt", "Pt", "Pt", "Te", "Te", "Te", "Te", "Te", "Te", "Te", "Te", "Pt", "Pt", "Pt", "Pt", "Pt", "Pt", "Pt", "Pt", "Te", "Te", "Te", "Te"], "cartesian_positions_angstrom": [[-6.829, 0.368, -11.464], [-3.239, -0.658, -11.458], [-4.139, 2.982, -11.474], [-6.299, -3.646, -11.438], [-3.159, 5.45, -11.085], [-5.314, -1.595, -10.043], [-6.569, 2.643, -10.064], [-2.297, 1.628, -10.067], [-1.096, -0.689, -9.669], [-5.152, 4.829, -9.662], [-1.64, 4.006, -9.669], [-3.115, 1.8, -7.952], [-6.295, 1.848, -7.951], [-4.747, -0.93, -7.949], [-1.534, -0.917, -7.826], [-4.73, 4.573, -7.821], [-1.601, 4.508, -7.828], [-6.29, -3.63, -7.677], [-4.702, 2.705, -7.412], [-3.167, -0.008, -7.416], [-6.287, 0.019, -7.416], [-3.145, 5.447, -7.281], [-4.778, -2.703, -7.251], [-1.562, 2.659, -7.255], [-7.814, 2.766, -7.258], [-4.704, -2.707, -5.363], [-6.288, 0.008, -5.477], [-3.155, -0.0, -5.477], [-4.714, 2.716, -5.475], [0.006, -0.019, -5.368], [-1.595, 2.728, -5.366], [-3.146, 5.448, -5.402], [-6.292, -3.631, -4.768], [-1.562, 4.549, -4.763], [-4.719, -0.889, -4.768], [-6.277, 1.808, -4.768], [-1.587, -0.902, -4.764], [-3.161, 1.806, -4.768], [-4.716, 4.525, -4.763], [-6.291, -3.632, -2.798], [-1.573, 4.54, -2.798], [-4.718, -0.908, -2.798], [-6.291, 1.816, -2.798], [-1.573, -0.908, -2.798], [-3.145, 1.816, -2.798], [-4.718, 4.54, -2.798], [-4.718, -2.724, -2.226], [-6.291, 0.0, -2.226], [-3.145, 0.0, -2.226], [-4.718, 2.724, -2.226], [0.0, 0.0, -2.226], [-1.573, 2.724, -2.226], [-3.145, 5.448, -2.226], [-4.718, -2.724, -0.334], [-6.291, 0.0, -0.334], [-3.145, 0.0, -0.334], [-4.718, 2.724, -0.334], [0.0, 0.0, -0.334], [-1.573, 2.724, -0.334], [-3.145, 5.448, -0.334], [-6.291, -3.632, 0.334], [-1.573, 4.54, 0.334], [-4.718, -0.908, 0.334], [-6.291, 1.816, 0.334], [-1.573, -0.908, 0.334], [-3.145, 1.816, 0.334], [-4.718, 4.54, 0.334], [-6.291, -3.632, 2.3], [-1.573, 4.54, 2.3], [-4.718, -0.908, 2.3], [-6.291, 1.816, 2.3], [-1.573, -0.908, 2.3], [-3.145, 1.816, 2.3], [-4.718, 4.54, 2.3], [-4.718, -2.724, 2.872], [-6.291, 0.0, 2.872], [-3.145, 0.0, 2.872], [-4.718, 2.724, 2.872], [0.0, 0.0, 2.872], [-1.573, 2.724, 2.872], [-3.145, 5.448, 2.872], [-4.712, -2.72, 4.77], [-6.29, -0.002, 4.775], [-3.148, 0.006, 4.774], [-4.714, 2.722, 4.774], [-0.001, -0.001, 4.775], [-1.582, 2.725, 4.77], [-3.15, 5.448, 4.774], [-6.292, -3.621, 5.403], [-1.576, 4.54, 5.419], [-4.714, -0.905, 5.429], [-6.285, 1.817, 5.419], [-1.581, -0.906, 5.42], [-3.146, 1.815, 5.442], [-4.719, 4.535, 5.429], [-6.289, -3.611, 7.359], [-1.575, 4.538, 7.392], [-1.583, -0.906, 7.398], [-6.281, 1.819, 7.398], [-4.719, 4.526, 7.411], [-4.713, -0.904, 7.412], [-3.143, 1.809, 7.438], [-6.291, -5.422, 7.89], [-6.297, 0.0, 7.938], [-3.146, 5.446, 7.94], [-4.722, -2.726, 7.947], [-1.558, 2.724, 7.957], [-3.147, -0.007, 7.989], [-4.715, 2.718, 7.987], [-6.294, -5.382, 9.752], [-6.314, 0.003, 9.843], [-3.152, 5.449, 9.843], [-4.719, -2.725, 9.845], [-1.54, 2.72, 9.866], [-4.715, 2.702, 9.951], [-3.155, -0.024, 9.959], [-6.356, 1.819, 10.452], [-1.512, -0.906, 10.469], [-1.595, 4.529, 10.508], [-4.771, -0.932, 10.525], [-4.725, 4.562, 10.532], [-3.097, 1.815, 10.562], [-6.259, -3.632, 10.582], [-1.58, 7.117, 12.713], [-1.986, 4.498, 13.007], [-5.636, -1.248, 13.117], [-5.989, -3.85, 13.124], [-4.744, 4.812, 13.135], [-2.352, 1.927, 13.178], [-6.932, 0.308, 16.251], [-3.773, 3.046, 16.274], [-6.108, -3.795, 16.178], [-2.966, -1.034, 16.218], [-5.332, -1.499, 17.519], [-2.196, 1.221, 17.537], [-6.128, 2.579, 17.556], [-2.988, 5.319, 17.568], [-2.201, 7.59, 18.875], [-5.349, 4.864, 18.86], [-1.393, 3.492, 18.854], [-4.549, 0.762, 18.844], [-6.9, 0.314, 21.642], [-3.761, 3.034, 21.632], [-6.117, -3.77, 21.637], [-2.968, -1.052, 21.638], [-5.326, -1.505, 22.775], [-2.185, 1.22, 22.766], [-6.116, 2.586, 22.775], [-2.973, 5.303, 22.771], [-2.194, 7.578, 24.185], [-5.327, 4.851, 24.195], [-1.395, 3.477, 24.184], [-4.533, 0.771, 24.186], [-6.899, 0.31, 25.288], [-3.745, 3.041, 25.323], [-6.111, -3.786, 25.322], [-2.978, -1.047, 25.326]]}, "structure_relaxed_in_r2scan": {"lattice_angstrom": [[-1.573, 8.172, 0.0], [-6.291, -5.448, 0.0], [-2.087, -0.599, 39.773]], "species": ["Te", "Te", "Te", "Te", "Pt", "Pt", "Pt", "Pt", "Ga", "Ga", "Ga", "N", "N", "N", "N", "N", "N", "N", "Al", "Al", "Al", "Al", "Al", "Al", "Al", "N", "N", "N", "N", "N", "N", "N", "Ga", "Ga", "Ga", "Ga", "Ga", "Ga", "Ga", "N", "N", "N", "N", "N", "N", "N", "Al", "Al", "Al", "Al", "Al", "Al", "Al", "N", "N", "N", "N", "N", "N", "N", "Ga", "Ga", "Ga", "Ga", "Ga", "Ga", "Ga", "N", "N", "N", "N", "N", "N", "N", "Al", "Al", "Al", "Al", "Al", "Al", "Al", "N", "N", "N", "N", "N", "N", "N", "Ga", "Ga", "Ga", "Ga", "Ga", "Ga", "Ga", "N", "N", "N", "N", "N", "N", "N", "Al", "Al", "Al", "Al", "Al", "Al", "Al", "N", "N", "N", "N", "N", "N", "N", "Ga", "Ga", "Ga", "Ga", "Ga", "Ga", "Ga", "Te", "Pt", "Te", "Pt", "Te", "Te", "Te", "Te", "Te", "Te", "Pt", "Pt", "Pt", "Pt", "Te", "Te", "Te", "Te", "Te", "Te", "Te", "Te", "Pt", "Pt", "Pt", "Pt", "Pt", "Pt", "Pt", "Pt", "Te", "Te", "Te", "Te"], "cartesian_positions_angstrom": [[-6.694, 0.826, -11.199], [-3.206, -0.516, -11.556], [-3.99, 3.268, -11.542], [-6.321, -3.461, -11.456], [-2.97, 5.657, -11.139], [-5.233, -1.46, -10.099], [-6.93, 2.974, -9.687], [-2.344, 1.727, -10.089], [-1.368, -0.553, -9.602], [-5.072, 4.946, -9.76], [-1.53, 4.098, -9.744], [-3.116, 1.772, -7.937], [-6.319, 1.854, -7.877], [-4.759, -0.946, -7.907], [-1.588, -0.94, -7.768], [-4.715, 4.563, -7.902], [-1.589, 4.486, -7.864], [-6.23, -3.737, -7.771], [-4.693, 2.698, -7.418], [-3.208, -0.018, -7.353], [-6.29, 0.004, -7.405], [-3.141, 5.409, -7.299], [-4.747, -2.731, -7.288], [-1.542, 2.625, -7.334], [-7.854, 2.693, -7.176], [-4.709, -2.731, -5.392], [-6.295, -0.003, -5.466], [-3.162, -0.012, -5.434], [-4.707, 2.712, -5.474], [-0.008, -0.034, -5.323], [-1.563, 2.703, -5.424], [-3.146, 5.424, -5.412], [-6.286, -3.643, -4.754], [-1.561, 4.525, -4.778], [-4.73, -0.91, -4.772], [-6.268, 1.796, -4.768], [-1.601, -0.931, -4.753], [-3.146, 1.805, -4.78], [-4.717, 4.513, -4.767], [-6.291, -3.632, -2.798], [-1.573, 4.54, -2.798], [-4.718, -0.908, -2.798], [-6.291, 1.816, -2.798], [-1.573, -0.908, -2.798], [-3.145, 1.816, -2.798], [-4.718, 4.54, -2.798], [-4.718, -2.724, -2.226], [-6.291, 0.0, -2.226], [-3.145, 0.0, -2.226], [-4.718, 2.724, -2.226], [0.0, 0.0, -2.226], [-1.573, 2.724, -2.226], [-3.145, 5.448, -2.226], [-4.718, -2.724, -0.334], [-6.291, 0.0, -0.334], [-3.145, 0.0, -0.334], [-4.718, 2.724, -0.334], [0.0, 0.0, -0.334], [-1.573, 2.724, -0.334], [-3.145, 5.448, -0.334], [-6.291, -3.632, 0.334], [-1.573, 4.54, 0.334], [-4.718, -0.908, 0.334], [-6.291, 1.816, 0.334], [-1.573, -0.908, 0.334], [-3.145, 1.816, 0.334], [-4.718, 4.54, 0.334], [-6.291, -3.632, 2.3], [-1.573, 4.54, 2.3], [-4.718, -0.908, 2.3], [-6.291, 1.816, 2.3], [-1.573, -0.908, 2.3], [-3.145, 1.816, 2.3], [-4.718, 4.54, 2.3], [-4.718, -2.724, 2.872], [-6.291, 0.0, 2.872], [-3.145, 0.0, 2.872], [-4.718, 2.724, 2.872], [0.0, 0.0, 2.872], [-1.573, 2.724, 2.872], [-3.145, 5.448, 2.872], [-4.71, -2.72, 4.77], [-6.288, -0.001, 4.774], [-3.147, 0.006, 4.774], [-4.713, 2.722, 4.773], [0.0, -0.001, 4.774], [-1.582, 2.724, 4.77], [-3.149, 5.449, 4.774], [-6.291, -3.622, 5.405], [-1.575, 4.54, 5.42], [-4.714, -0.906, 5.431], [-6.284, 1.817, 5.422], [-1.58, -0.907, 5.422], [-3.147, 1.815, 5.443], [-4.718, 4.534, 5.432], [-6.289, -3.611, 7.356], [-1.575, 4.54, 7.385], [-1.582, -0.906, 7.394], [-6.283, 1.821, 7.392], [-4.718, 4.527, 7.408], [-4.713, -0.903, 7.406], [-3.145, 1.811, 7.431], [-6.292, -5.42, 7.901], [-6.298, 0.002, 7.946], [-3.145, 5.446, 7.95], [-4.721, -2.726, 7.956], [-1.559, 2.727, 7.962], [-3.145, -0.007, 7.997], [-4.718, 2.717, 8.0], [-6.293, -5.385, 9.76], [-6.316, 0.004, 9.84], [-3.147, 5.443, 9.845], [-4.717, -2.723, 9.845], [-1.545, 2.722, 9.856], [-4.722, 2.698, 9.953], [-3.143, -0.029, 9.949], [-6.364, 1.814, 10.482], [-1.506, -0.915, 10.49], [-1.59, 4.523, 10.536], [-4.765, -0.925, 10.531], [-4.724, 4.563, 10.549], [-3.1, 1.812, 10.567], [-6.266, -3.629, 10.585], [-1.598, 7.129, 12.773], [-1.961, 4.479, 13.003], [-5.576, -1.167, 13.095], [-6.015, -3.774, 13.099], [-4.749, 4.736, 13.143], [-2.376, 1.877, 13.152], [-6.934, 0.272, 16.273], [-3.776, 2.999, 16.281], [-6.112, -3.808, 16.197], [-2.966, -1.067, 16.244], [-5.329, -1.526, 17.536], [-2.194, 1.195, 17.554], [-6.129, 2.552, 17.554], [-2.991, 5.283, 17.581], [-2.196, 7.556, 18.878], [-5.344, 4.825, 18.873], [-1.398, 3.466, 18.874], [-4.549, 0.738, 18.865], [-6.899, 0.347, 21.588], [-3.75, 3.065, 21.593], [-6.108, -3.735, 21.622], [-2.962, -1.018, 21.613], [-5.322, -1.462, 22.74], [-2.181, 1.253, 22.745], [-6.104, 2.614, 22.733], [-2.967, 5.337, 22.731], [-2.189, 7.585, 24.149], [-5.333, 4.861, 24.151], [-1.401, 3.484, 24.158], [-4.536, 0.779, 24.156], [-6.901, 0.306, 25.23], [-3.758, 3.047, 25.278], [-6.124, -3.78, 25.3], [-2.978, -1.041, 25.297]]}}], "notes_on_the_results": {"notes": ["the search could add or remove atoms at the chemical potentials given, as if from a reservoir, and the interface energy includes what that gained; had the two crystals been their only source, with pure elements left over or the alloy's proportions shifted, the same cells would give 1.54 J/m², or less if those elements reacted in turn"]}, "run_times": ["structure search with the learned potential PET-MAD, 2 runs (145 to 157 atoms): 855 to 1,092 s each on 16 vCPUs (AMD EPYC).", "r²SCAN relaxation in our DFT code, 2 runs (145 to 157 atoms): 196 to 300 s each on 16 vCPUs (AMD EPYC).", "r²SCAN single point in our DFT code (145 atoms): 378 s on 16 vCPUs (AMD EPYC).", "r²SCAN single point in our DFT code (157 atoms): 215 s on 16 vCPUs (AMD EPYC)."]}